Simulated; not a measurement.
{"property": "binding of a point defect to a dislocation", "host": "CdTe", "host_structure": "zinc-blende", "dislocation": "Frank partial of interstitial type", "burgers_vector": "1/3⟨111⟩, 3.79 Å long", "line": "⟨110⟩", "fault_plane": "{111}", "core": "Cd core", "form": "a bonding that the learned potential proposed", "defect": "interstitial Li", "series": ["Interstitials at the Frank partial of interstitial type (Cd core) in CdTe, by defect", "Interstitial Li at the dislocations of CdTe, by dislocation"], "definition": "The defect's energy in the perfect crystal less that at its best place found at the core, each over the same cell without it, so that a positive value means attraction. The defect is defined by the atoms added and removed, and may take any shape. The main value has the Fermi level 65% of the way up each method's own gap, which is about as near to the middle as the clean cores stay neutral in HSE06, and on each side the charge that HSE06 makes stable there, among those found. The cores' own bands keep their filling.", "cell": "A periodic cell of 624 atoms, 18.5 Å long along the line, has two straight dislocations of opposite sign, joined by a ribbon of extrinsic stacking fault. Each lies 24 Å from the nearest other, and the cell was strained to cancel its mean stress, except along the line. The two cores are chemically unlike, and can carry opposite charges, which shifts each one's electrostatic potential. One dislocation takes the defect.", "method": "Plane-wave PAW DFT in our DFT code, at 0 K, with no vibrations or spin–orbit coupling. Every run has a cutoff of 330 eV (the middle of its fade, and below the program's default for many elements), with our DFT code's larger frozen core for Cd and Te, and Gaussian smearing of 0.01 eV. r²SCAN relaxed the structures, at its own lattice. The values in HSE06 and a dielectric-dependent r²SCAN hybrid (13.3% exact exchange, which is 1/ε∞ in r²SCAN) are single points on those. Each supercell's energy follows our DFT code's search for lower electronic states, magnetic ones included. The reference is a perfect supercell of 576 atoms with the same length along the line. Forces are under 0.02 eV/Å, at the k-point (¼, ¼, ¼). Charged cells have Kumagai and Oba's correction, with r²SCAN's static permittivity (a mean of 10.7), and the two cells are aligned by the potential at the atoms farthest from the cores. A charge counts only where our own test finds its carriers bound to the defect, and not spread through the cell or along a core. A carrier that only a hybrid's own relaxation would trap is missed.", "search": "At the core the learned potential PET-MAD made 96 relaxations, from unlike hollows and other places and from random leaps. At each charge of the main search another learned potential relaxed 76 starts. In 248 more in all, the interstitial had changed places with a near atom. DFT relaxed 40 structures: the lowest of those, and at other charges its own lowest and some with a bond opened, and some for their likeness to the crystal's best. The perfect crystal was searched likewise, with 7 in DFT.", "known_errors": "This kind of calculation missed its small check against measurements. In Si, r²SCAN binds neutral O 44% and neutral B 90% more strongly than measured, and neutral Au 53% more weakly, though measurements average over sites. A weaker check of sites, mostly against images of nitride alloys, passed with 9 of 10: in eight cases in GaN, AlN and diamond (four from one experiment) r²SCAN puts the solute on the observed side of the core, as its size alone would, and in GaN it picks the dislocation that gathers more Al, but not the one that gathers more Mg. Binding energies in other hosts, and the charge levels, are unchecked. In 15 repeats, a cell with 1.8 times the atoms changed r²SCAN's binding by 0.025 eV (3%) on average, and by up to 0.08 eV (20%) for a charged dopant in GaAs. In 5, a longer line changed it by 0.016 eV (1%) on average. In 29 random cases, two searches from different seeds, one twice as wide and neither with exchanges of atoms, gave main values within 0.05 eV in 25. For a vacancy and an interstitial in SiC they differed by 0.6 and 0.7 eV (19 and 66%). In 6 cases the energy at some charge differed by over 0.1 eV, so the other charges and the levels are less sure. On 67 bindings in 14 semiconductors, r²SCAN in VASP differed by 0.024 eV (2%) on average, and at most by 0.18 eV (43%), for Cu in InP. That leaves out five in which VASP ended in another spin state, and those in which it gave no value. In 58 tests of r²SCAN, PBEsol and RPBE on small cells, these settings gave forces within 0.5% of those at 600 eV with the default cores.", "doubts": ["A charged defect's binding here includes the electrostatic potential of a charged line, which depends on the distance to the other core, and in a real crystal on its screening.", "Some of these results are doubtful; see the notes after them."], "charge": {"at_the_core": 1, "in_the_perfect_crystal": 1}, "binding_energy_eV": {"r²SCAN": 0.29, "HSE06": 0.23, "dielectric-dependent r²SCAN hybrid": 0.23}, "agreement": "All find attraction. They span 0.06 eV, or 24% of their mean size.", "by_charge": {"+3": {"r²SCAN at the core": "4 Te at 2.68–3.18 Å, 0.0 μB, but not stable while the clean core is neutral, so the core itself may hold these carriers", "r²SCAN in the perfect crystal": "leaves holes in a band"}, "+2": {"r²SCAN at the core": "4 Te + 1 Cd at 2.65–2.98 Å, 1.0 μB, but not stable while the clean core is neutral, so the core itself may hold these carriers", "r²SCAN in the perfect crystal": "not calculated"}, "+1": {"r²SCAN at the core": "4 Te + 1 Cd at 2.68–3.00 Å, 0.0 μB", "r²SCAN in the perfect crystal": "4 Te + 6 Cd at 2.83–3.37 Å, 0.0 μB", "binding_eV": {"r²SCAN": 0.29, "HSE06": 0.23}}, "0": {"r²SCAN at the core": "4 Te + 1 Cd at 2.69–3.00 Å, 1.0 μB, but not stable while the clean core is neutral, so the core itself may hold these carriers", "r²SCAN in the perfect crystal": "leaves electrons in a band"}, "−1": {"r²SCAN at the core": "4 Te + 1 Cd at 2.71–3.03 Å, 0.0 μB, but not stable while the clean core is neutral, so the core itself may hold these carriers", "r²SCAN in the perfect crystal": "leaves electrons in a band"}, "−3": {"r²SCAN at the core": "changes the other dislocation's bonds, probably by passing carriers to it", "r²SCAN in the perfect crystal": "not calculated"}}, "charge_levels": {"about": "Transitions between the charges that count, in eV above the perfect crystal's valence edge, so with no shallow, hydrogen-like ones. HSE06 has only the charges that r²SCAN makes stable, or nearly so, in or near its gap, at the core or in the crystal. The core's are given only within the window in which the clean core stays neutral, as judged by the clean array's bands and by opening or forming a bond to trap two carriers, with like trials of one.", "r²SCAN": {"crystal's_gap": 1.17, "in_the_perfect_crystal": "none found", "window": [0.67, 1.15], "at_the_core": "none found", "binding_eV_with_the_Fermi_level_at_the_window's_ends": [0.29, 0.29]}, "HSE06": {"crystal's_gap": 1.52, "in_the_perfect_crystal": "none found", "window": [0.93, 1.49], "at_the_core": "none found", "binding_eV_with_the_Fermi_level_at_the_window's_ends": [0.23, 0.23]}}, "by_place": {"about": "r²SCAN's binding at each unlike place that it relaxed, with the charge +1 there and in the perfect crystal.", "columns": ["x from the core's middle (Å)", "y", "the clean site's volume (% over the crystal's)", "nearest atoms", "binding (eV)"], "rows": [[-1.1, 4.5, -1.0, "4 Te + 1 Cd at 2.68–3.00 Å", 0.29], [6.3, -0.3, -5.3, "4 Te + 6 Cd at 2.76–3.39 Å", 0.19], [1.2, -1.5, -3.0, "4 Te + 4 Cd at 2.84–3.21 Å", 0.11], [4.6, 7.0, -2.5, "4 Te + 5 Cd at 2.76–3.42 Å", 0.08], [0.7, -3.3, -0.6, "4 Te + 3 Cd at 2.78–3.47 Å", 0.08], [-0.3, -3.0, 1.3, "4 Te + 3 Cd at 2.73–3.36 Å", 0.01], [-5.9, 1.5, 3.6, "4 Te + 6 Cd at 2.85–3.52 Å", -0.06], [-0.3, -2.5, 1.3, "4 Te at 2.67–3.26 Å", -0.34], [-0.1, -1.9, 0.3, "3 Te at 2.66–2.77 Å", -0.6]]}, "structures_in_r²SCAN": {"about": "Of the main states. Atoms are given in Å from the guest, with z along the line, and at the core y normal to {111}. The crystal's nearest neighbours are 2.84 Å apart. An interstitial's clean site is the six nearest atoms of the clean cell. A Löwdin charge depends on its basis, and suits only a comparison of the two places.", "clean_core": {"period_ang": 4.64, "in_9.27_ang_of_line": {"rings_of_3_4_5_or_7_atoms": {"5": 2, "7": 4}, "atoms_without_their_four_usual_neighbours": {"Cd bonded to 1 Cd and 2 Te": 4}}, "shortest_and_longest_bonds_ang": {"Cd–Te": [2.79, 2.97], "Cd–Cd": [2.66, 2.66]}, "least_and_greatest_bond_angle_deg": [76, 154]}, "at_the_core": {"ang_from_the_core's_middle": 4.6, "side": "away from the extra half-plane (stretched)", "clean_site's_Voronoi_volume_percent_over_the_crystal's": -1.0, "electron's_potential_energy_at_the_clean_site_over_the_far_atoms'_eV": 0.01, "nearest_atoms": "4 Te + 1 Cd at 2.68–3.00 Å", "host_atoms_that_moved_over_0.3_bonds": 4, "Lowdin_charge_e": 0.59, "moment_added_to_the_cell_muB": 0.0, "charge_correction_eV": 0.05, "atoms": ["Li 0.00 0.00 0.00", "Te 0.51 2.63 -0.03", "Te 1.71 -0.66 -2.20", "Te -1.97 -2.11 0.00", "Te 1.72 -0.82 2.23", "Cd 1.26 -2.72 0.00", "Cd -0.98 3.42 2.20", "Cd -0.92 3.35 -2.33", "Cd -3.42 -1.05 2.26", "Cd -3.40 -1.06 -2.29", "Te -3.42 1.86 2.27", "Te -3.40 1.85 -2.34", "Cd 0.21 -0.16 4.59", "Cd 0.27 -0.31 -4.65", "Cd 4.31 0.47 2.26", "Cd 4.33 0.49 -2.37", "Cd 2.94 4.06 -0.05", "Cd 2.10 -3.18 -3.40"]}, "in_the_perfect_crystal": {"nearest_atoms": "4 Te + 6 Cd at 2.83–3.37 Å", "host_atoms_that_moved_over_0.3_bonds": 0, "Lowdin_charge_e": 0.57, "moment_added_to_the_cell_muB": 0.0, "charge_correction_eV": 0.06, "atoms": ["Li 0.00 0.00 0.00", "Te 2.67 0.94 0.00", "Te 0.00 -2.83 0.00", "Te -1.33 0.94 -2.31", "Te -1.34 0.94 2.31", "Cd 1.38 1.94 2.38", "Cd -1.38 -1.94 2.38", "Cd -1.37 -1.95 -2.38", "Cd 1.37 1.94 -2.38", "Cd -2.75 1.95 0.00", "Cd 2.75 -1.95 0.00"]}}, "notes_on_the_results": {"doubts": ["Atoms over two bonds from the defect moved by up to 1.1 Å, so the core has shifted or been rebuilt, and the value holds for one defect in each 19 Å of line."]}, "run_times": ["r²SCAN relaxation of the host alone in the dipole's cell, with a search for lower electronic states, in our DFT code (624 atoms): 90 s on one H100.", "a search of a defect's sites and shapes, with the learned potential PET-MAD, 2 runs (576 to 624 atoms): 323 to 630 s each on 16 vCPUs (AMD EPYC 9755).", "r²SCAN relaxation of the defect in the dipole's cell, with a search for lower electronic states, in our DFT code, 40 runs (625 atoms): 90 to 629 s each on one H100.", "relaxations with a learned potential, and not DFT, 15 runs (577 to 625 atoms): 7 to 39 s each on one shared H100.", "r²SCAN relaxation of the host after the guest has left, in the dipole's cell, with a search for lower electronic states, in our DFT code, 11 runs (624 atoms): 97 to 180 s each on one H100.", "HSE06 single point of the defect in the dipole's cell, with a search for lower electronic states, in our DFT code, 5 runs (625 atoms): 214 to 227 s each on one H100.", "HSE06 single point of the host alone in the dipole's cell, with a search for lower electronic states, in our DFT code (624 atoms): 216 s on one H100.", "r²SCAN relaxation of carriers that the clean core traps, in the dipole's cell, with a search for lower electronic states, in our DFT code, 7 runs (624 atoms): 167 to 563 s each on one H100.", "HSE06 single point of carriers that the clean core traps, in the dipole's cell, with a search for lower electronic states, in our DFT code, 2 runs (624 atoms): 215 to 216 s each on one H100.", "dielectric-dependent r²SCAN hybrid single point of the defect in the dipole's cell, with a search for lower electronic states, in our DFT code (625 atoms): 320 s on one H100.", "dielectric-dependent r²SCAN hybrid single point of the host alone in the dipole's cell, with a search for lower electronic states, in our DFT code (624 atoms): 301 s on one H100.", "r²SCAN relaxation of the host alone in the perfect supercell, with a search for lower electronic states, in our DFT code (576 atoms): 61 s on one H100.", "r²SCAN relaxation of the defect in the perfect supercell, with a search for lower electronic states, in our DFT code, 7 runs (577 atoms): 69 to 98 s each on one H100.", "HSE06 single point of the defect in the perfect supercell, with a search for lower electronic states, in our DFT code (577 atoms): 177 s on one H100.", "HSE06 single point of the host alone in the perfect supercell, with a search for lower electronic states, in our DFT code (576 atoms): 135 s on one H200.", "dielectric-dependent r²SCAN hybrid single point of the defect in the perfect supercell, with a search for lower electronic states, in our DFT code (577 atoms): 233 s on one H100.", "dielectric-dependent r²SCAN hybrid single point of the host alone in the perfect supercell, with a search for lower electronic states, in our DFT code (576 atoms): 201 s on one H200."]}